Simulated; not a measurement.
{"material": "amorphous Si₆₉Al₃₁ oxide", "nominal_atomic_percent": {"Al": 10.9, "O": 64.85, "Si": 24.25}, "how_its_cells_were_made": "The learned potential PET-MAD-S 1.6 cooled 6 melts of about 99 atoms (starting temperature 3900 to 4500 K) at 87 to 98 K/ps, with its pressure corrected to DFT's, to 45% of their starting temperature, and then to 300 K in a few ps. VASP, in r²SCAN+rVV10 without spin, then relaxed each glass's atoms and volume at 0 K. Springs kept the hot anions from pairing. So fast a quench leaves more disorder than a real glass has, and the composition may really crystallise or unmix.", "cell": "Number 4 of 6. One cell's values scatter about the glass's.", "atoms_in_the_cell": {"Al": 12, "O": 66, "Si": 24}, "structure": {"method": "A learned potential's quench, last relaxed in r²SCAN+rVV10 by our DFT code.", "cubic_cell_side_angstrom": 11.481, "positions_angstrom": {"Al": [[2.69, 8.17, 7.52], [6.38, 1.14, 2.26], [9.31, 2.69, 1.0], [7.32, 8.68, 10.28], [4.18, 1.41, 4.96], [0.05, 3.92, 2.03], [0.98, 8.39, 4.55], [9.85, 9.66, 9.14], [10.44, 8.94, 2.87], [1.26, 6.94, 2.21], [9.64, 5.87, 2.21], [0.28, 7.63, 9.22]], "O": [[9.7, 4.05, 2.07], [10.52, 3.38, 5.14], [2.1, 1.79, 10.92], [6.06, 10.03, 7.5], [11.38, 7.67, 10.98], [0.9, 10.98, 7.14], [5.85, 9.85, 4.93], [5.94, 7.67, 6.49], [5.71, 4.13, 6.13], [10.4, 8.24, 8.39], [0.69, 5.99, 8.87], [9.75, 7.83, 1.69], [5.72, 0.94, 5.75], [7.25, 5.54, 10.3], [6.27, 1.53, 10.67], [1.27, 10.04, 4.79], [6.25, 11.29, 1.15], [6.5, 10.37, 10.11], [11.46, 5.72, 2.24], [4.17, 0.03, 10.98], [3.79, 3.06, 4.72], [0.34, 3.52, 9.89], [10.42, 5.93, 5.93], [3.69, 5.66, 5.44], [11.23, 10.67, 9.53], [4.02, 4.22, 1.26], [0.62, 2.8, 3.2], [9.9, 1.32, 3.82], [8.53, 10.57, 8.53], [2.91, 4.91, 10.37], [6.35, 5.39, 1.26], [7.23, 5.65, 7.54], [5.31, 4.84, 3.56], [9.74, 5.1, 9.35], [8.64, 3.46, 11.11], [6.57, 0.88, 8.28], [1.46, 3.97, 0.77], [6.14, 2.82, 2.04], [0.66, 8.56, 2.64], [3.77, 9.14, 6.61], [9.61, 10.42, 2.72], [9.31, 6.07, 0.24], [4.67, 5.06, 8.35], [11.19, 3.95, 7.51], [2.35, 11.37, 9.19], [7.37, 7.99, 8.7], [8.48, 1.28, 1.69], [9.06, 8.85, 10.72], [4.19, 1.9, 9.17], [2.46, 6.39, 1.13], [4.85, 6.38, 10.7], [8.47, 7.58, 6.17], [6.78, 7.79, 0.15], [1.51, 8.92, 8.64], [10.57, 8.19, 4.57], [1.85, 6.86, 3.9], [7.45, 0.24, 3.67], [2.97, 0.41, 5.61], [6.47, 3.35, 8.61], [0.53, 1.13, 5.24], [1.24, 4.82, 5.55], [8.95, 6.33, 3.75], [1.71, 7.44, 6.19], [5.04, 0.61, 3.45], [3.27, 7.12, 8.73], [11.09, 2.41, 0.67]], "Si": [[1.47, 11.37, 5.67], [2.17, 6.1, 5.32], [6.07, 11.4, 4.58], [5.78, 0.05, 11.16], [3.19, 0.94, 10.05], [6.03, 4.58, 7.64], [2.81, 4.97, 0.51], [11.26, 4.69, 8.92], [11.19, 4.53, 6.02], [5.46, 4.27, 2.05], [9.52, 6.98, 5.11], [1.08, 10.54, 8.65], [6.98, 10.85, 8.48], [6.29, 6.28, 11.39], [0.88, 2.8, 11.2], [4.63, 4.39, 4.96], [3.9, 5.88, 9.48], [9.9, 7.68, 0.07], [5.34, 9.17, 6.35], [5.84, 2.0, 9.16], [7.31, 7.25, 7.27], [8.98, 0.37, 2.97], [8.72, 4.94, 10.57], [11.19, 2.14, 4.34]]}}, "density": {"method": "The volume that VASP's r²SCAN+rVV10 gave after the learned potential's quench.", "known_error": "It was 4% from the measured density (root mean square) in 45 oxide glasses and dense films.", "caution": "Some of these results are doubtful; see the notes after them.", "g_per_cm3": 2.25, "notes_on_the_results": {"caution": ["In this cell, 7.8% of the volume lies over 2.2 Å from any atom, where another cell of this glass has 2%. Such holes can put the density, the conductivity and the dielectric constants far under a dense film's."]}}, "thermal_conductivity": {"method": "Calculated by the harmonic theory of Allen and Feldman, in r²SCAN+rVV10 without spin, by our plane-wave PAW DFT code. That relaxed the cell's atoms again at its volume, to 0.003 eV/Å, and found its force constants by perturbation theory, at 500 eV and Γ. They were interpolated to 4×4×4 wavevectors, with the long-ranged forces of the Born charges. A mode's diffusivity sums its couplings to the others by the heat flux, and we gave that sum's delta function a Gaussian's standard deviation of 1.5 meV, which is four spacings of the lower half of the modes. The modes have Bose–Einstein statistics, and the structure is frozen at every temperature. Anharmonicity, the long free paths of sound waves, any electrons' heat and a film's interfaces are left out.", "known_error": "It usually reads low, and it failed its check on films. For about 55 bulk oxide glasses at room temperature, it gave a median 0.8 of the measured value, and 0.65 to 1.1 for eight in ten. About a quarter of those were measured as diffusivities, which we multiplied by our own heat capacities. For 19 oxide and nitride films the median was 0.8 too, but that range was 0.5 to 1.6, and it predicted the changes between one laboratory's films no better than assuming none. In–Zn and In–Ga–Zn oxides read 0.45 to 0.75, and no oxide of Hf or Zr could be checked. Other temperatures are nearly unchecked, and the cold values can be much lower still, as Si₃N₄'s was at 100 K.", "at_300_k_w_per_m_k": 0.908, "along_x_y_and_z_at_300_k_w_per_m_k": [0.848, 0.961, 0.916], "by_temperature_w_per_m_k": {"100 K": 0.449, "150 K": 0.626, "200 K": 0.751, "250 K": 0.841, "300 K": 0.908, "400 K": 0.999, "500 K": 1.06, "600 K": 1.09}}, "dielectric_response": {"method": "Perturbation theory in r²SCAN+rVV10 by our DFT code, on a shifted 2×2×2 mesh, with the ions' part from the harmonic modes at Γ. One soft mode can dominate that part in a cell.", "known_error": "These weren't themselves checked against measurements. In 356 oxide cells both constants were a median 2% above those of a method in VASP, whose static constant erred by about 25% against measured oxides. That one was 1.6 to 1.8 times too high for five of nine films with much La or Zr, and only 0.4 to 0.6 of the four highest measured constants, those of Nb₂O₅, SrTa₂O₆, LaLuO₃ and a bismuth borate.", "electronic_dielectric_constant": 2.19, "static_dielectric_constant": 4.41, "mean_born_charges_e": {"Al": 2.61, "O": -1.63, "Si": 3.17}}, "run_times": ["r²SCAN+rVV10 relaxation, perturbation theory with a field and Allen–Feldman sums in our DFT code (102 atoms): 482 s on 16 vCPUs (AMD EPYC)."]}